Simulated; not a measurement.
{"formula": "LaPd2PtSi", "space_group": "I4mm", "property": "relaxed structure and formation energy", "method": {"name": "r²SCAN", "program": "our DFT code", "known_error": "On alloys and other crystals with few anions or none in our tests, it missed measured formation enthalpies by 0.05 eV per atom and volumes by 1.5% on average. Its competing phases and elements may have used one too. Put on one zero, their energies agreed within 0.13 meV per atom in nine of ten, but about one magnetic run in fifty ended in another state."}, "notes": ["A learned potential took the relaxation's first steps, and DFT finished it. No distortion of lower symmetry was looked for, except any that an order of spins or orbitals brings, so the crystal may be unstable against one.", "The values with spin–orbit coupling rest on a further run, with no atom moved. All the others leave it out. In our tests on six compounds, our DFT code and VASP differed by 0.01 eV per atom on average in the coupling's effect on the formation energy.", "The hull is built from a list of measured and predicted phases of these elements, in the same method. Most of those were relaxed by a learned potential and then loosely by DFT, which in a few left the potential's cell as it was.", "In our tests the cohesive energies of 22 transition metals missed by 0.4 eV per atom on average, and a compound carries its elements' errors in proportion.", "The states at the Fermi level are averaged over about 0.1 eV.", "The formation energy is relative to double hcp La, fcc Pd (ferromagnetic in r²SCAN, unlike the real metal; the moments lower that metal by about 10 meV per Pd atom), fcc Pt and diamond Si.", "Our list of phases has no other structure of this formula, so none was compared."], "values": {"formation_energy_eV_per_atom": -1.016, "energy_above_hull_meV_per_atom": 0, "cohesive_energy_eV_per_atom": 5.51, "band_gap_eV": 0.0, "states_at_fermi_level_per_eV_per_atom": 0.52, "unenhanced_sommerfeld_coefficient_mJ_per_K2_per_mol_of_atoms": 1.24, "density_g_per_cm3": 10.2, "volume_Å3_per_atom": 18.72, "magnetic_order": "none", "formation_energy_with_spin_orbit_eV_per_atom": -1.002, "band_gap_with_spin_orbit_eV": 0.0, "states_at_fermi_level_with_spin_orbit_per_eV_per_atom": 0.53, "dimensions_of_bonding": 3, "is_polar": true, "nearest_neighbours_Å": {"Pt–Si": 2.34, "Pd–Si": 2.41, "La–Pt": 3.05}, "neighbours": {"La": "4 Pt at 3.05 Å, 4 Si at 3.28 Å and 8 Pd (4 at 3.41 and 4 at 3.44 Å)", "Pd": "2 Si at 2.41 Å (119° apart), 2 Pt at 2.81 Å, 4 Pd at 2.93 Å and 4 La (2 at 3.41 and 2 at 3.44 Å)", "Pt": "1 Si at 2.34 Å, 4 Pd at 2.81 Å and 4 La at 3.05 Å", "Si": "1 Pt at 2.34 Å, 4 Pd at 2.41 Å and 4 La at 3.28 Å"}, "lowest_mixture_of_other_formulas": [{"formula": "LaPt2Si", "space_group": "Cmcm", "share_of_atoms": 0.378, "formation_energy_eV_per_atom": -1.232, "structure_is_from": "OQMD"}, {"formula": "La2Pd6Si", "space_group": "R-3m", "share_of_atoms": 0.317, "formation_energy_eV_per_atom": -0.899, "structure_is_by_analogy": true}, {"formula": "La3Pd20Si6", "space_group": "Fm-3m", "share_of_atoms": 0.269, "formation_energy_eV_per_atom": -0.812, "structure_is_from": "the Materials Project"}, {"formula": "La2PdPt3Si4", "space_group": "P-4m2", "share_of_atoms": 0.037, "formation_energy_eV_per_atom": -1.155, "structure_is_from": "Alexandria"}], "energy_above_that_mixture_meV_per_atom": -5}, "structure": {"cell": {"a": 4.138, "c": 10.933}, "sites": [["La", "2a", 0, 0, 0], ["Pd", "4b", 0, 0.5, 0.2518], ["Pt", "2a", 0, 0, 0.5781], ["Si", "2a", 0, 0, 0.3642]], "relaxed_in": "r²SCAN", "before_relaxation": {"source": "a guess, made by putting other elements into another crystal's structure, and relaxing or resizing it with learned potentials", "space_group": "I4mm", "cell": {"a": 4.161, "c": 10.859}, "sites": [["La", "2a", 0, 0, 0], ["Pd", "4b", 0, 0.5, 0.246], ["Pt", "2a", 0, 0, 0.571], ["Si", "2a", 0, 0, 0.3582]]}}, "notes_on_the_results": {"notes": ["The relaxed crystal is itself among the listed phases, one built by analogy with a form of LaPtAl₂Si.", "No lower state came from starting with parallel spins."]}, "run_times": {"relaxation_and_ground_state": ["The learned potential PET-MAD, first guess at the structure, which DFT may not use (5 atoms): 12 s on 4 vCPUs (Intel Xeon).", "Our DFT code, r²SCAN single point, 5 runs (5 atoms): from 7 s (400 k-points, light settings) to 13 s (400 k-points, spin-polarised, light settings) on 4 vCPUs (AMD EPYC), summing to 55 s.", "Our DFT code, r²SCAN relaxation (5 atoms, 400 k-points, 5 steps): 15 s on 4 vCPUs (AMD EPYC).", "Our DFT code, r²SCAN single point with band energies (5 atoms, 512 k-points, bands at 187 k-points): 20 s on 4 vCPUs (AMD EPYC).", "Our DFT code, r²SCAN single point with density of states (5 atoms, 243 k-points, 1,944-point k-mesh for the density of states): 14 s on 4 vCPUs (AMD EPYC).", "Our DFT code, r²SCAN+SOC single point with density of states (5 atoms, 243 k-points, 1,944-point k-mesh for the density of states): 17 s on 16 vCPUs (AMD EPYC).", "Together these used 12 vCPU-minutes."]}}